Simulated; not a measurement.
{"material": "amorphous Al₂Mg₂O₅ on monolayer MoSe₂", "family": "amorphous insulators on monolayer channels", "design": {"channel": "MoSe2", "host": "Mg", "guest": "Al", "share": 0.5, "nitrogen": 0}, "what": "one periodic stack of amorphous Al₂Mg₂O₅ and monolayer MoSe₂, with two interfaces", "formula": "Al34Mg34Mo12H8O89Se24", "method": "A stack is periodic, with one perfect trigonal prismatic sheet of 12 formula units between the two faces of a film of the insulator. The film was melted and quenched alone by the learned potential PET-MAD, with every mass set to 25 u, and four hydrogens on each face, which extra anions balance (two H₂O in an oxide). Restraints kept it within 21 Å, the anions apart, and each hydrogen on an anion near its face. That potential, with D3's dispersion, laid the sheet on the film and set the stack's height. Then r²SCAN+rVV10 relaxed its atoms for up to about eight steps at Γ, and r²SCAN at one other k-point lined up the sheet and the film's middle by the potentials at their atoms. The insulator's edges are medians over 6 cells of the glass alone, which PET-MAD quenched and r²SCAN relaxed. They are from PBE0 with 1/ε∞ of exact exchange, in one snapshot of PET-MAD's zero-point and 300 K vibrations. The sheet is cut from the 2H crystal, as r²SCAN+rVV10 relaxes that. Its edges are the free sheet's in HSE06, each moved as spin–orbit coupling moves r²SCAN's. The code is our DFT code, but for the crystal, the spin–orbit shifts and the glass's ε∞, which are VASP's.", "check_against_measurements": {"summary": "This method failed its check, against 20 barriers for holes by photoemission on MoS₂ and WS₂ of one or more layers. A change of insulator was 1.31 eV off (root mean square), where 0.5 was allowed and predicting no change gives 1.28. The values were 1.0 eV off, and the worst, one each of TiO₂ and ZnO, 2.5 eV. Three changes of channel on silica were 0.95 eV off, against 0.57. Six conduction edges by internal photoemission were from 0.4 eV too low to 1.4 eV too high. These figures are from before hydrogen was tethered to the anions in the melt. The channel's gap, which the barrier for electrons subtracts, is unchecked, as are the density, the permittivity and the bonds.", "properties": {}}, "caveats": ["The barriers rest on the dipoles of the film's faces, which the potential and the assumed amount of hydrogen set, and the standard errors leave that out. The potential feels no long-range field, and nothing keeps a film unpolarised. So a stack's barriers are for the film's middle, between faces whose own can differ by 2 eV. An insulator that is grown on a sheet may meet it quite differently, and its screening of the sheet's gap isn't included.", "A stack has a gap if r²SCAN gives it over 0.3 eV at its one k-point. The others are averaged in, and the mean is unsound if they are the majority.", "By our own rule, a cell is partly crystallised if its cations' strongest Bragg peak is over half a perfect crystal's. Glassy ones have 0.15 to 0.4 of it, and some lie between.", "The hybrid's gaps of these glasses can miss those of real films by about 2 eV either way. Silica's is 9.9 eV against a measured 8.9 (Afanas'ev and Stesmans, 2000).", "The quick quench leaves defects in some films, such as molecules of water, or silicon with under four anions."], "this_stack": {"electron_barrier_ev": 1.941, "hole_barrier_ev": 2.852, "r2scan_gap_at_one_k_point_ev": 1.988}, "mean_of_all_stacks": {"electron_barrier_ev": 2.383, "hole_barrier_ev": 2.412, "percent_with_a_gap": 100.0}, "partly_crystallised": false, "strongest_bragg_peak_of_the_cations": 0.263, "closest_pair_across_without_hydrogen": {"atoms": "Se–O", "angstrom": 3.0}, "hydrogens_on_no_anion": 0, "oxygens_with_two_or_more_hydrogens": 0, "quench_ps": 15.0, "structure_from_learned_potential": {"lattice_angstrom": [[11.46, 0.0, 0.0], [-5.73, 9.924, 0.0], [0.0, 0.0, 26.328]], "sites_fractional": [["Mo", 0.1723, 0.6887, 0.0642], ["Se", 0.8383, 0.3541, 0.0019], ["Se", 0.8393, 0.3562, 0.1279], ["Mo", 0.3389, 0.0225, 0.0638], ["Se", 0.0054, 0.688, 0.0015], ["Se", 0.0062, 0.6884, 0.1273], ["Mo", 0.1721, 0.1878, 0.0644], ["Se", 0.8376, 0.8547, 0.002], ["Se", 0.839, 0.8537, 0.1278], ["Mo", 0.3389, 0.5206, 0.0646], ["Se", 0.0041, 0.187, 0.002], ["Se", 0.0063, 0.1889, 0.1275], ["Mo", 0.5043, 0.8537, 0.0654], ["Se", 0.1719, 0.5207, 0.0017], ["Se", 0.1713, 0.5208, 0.1267], ["Mo", 0.505, 0.3544, 0.0645], ["Se", 0.1712, 0.0211, 0.0012], ["Se", 0.1723, 0.0213, 0.127], ["Mo", 0.6714, 0.6876, 0.065], ["Se", 0.3386, 0.3543, 0.0015], ["Se", 0.3384, 0.3537, 0.1273], ["Mo", 0.8392, 0.021, 0.0656], ["Se", 0.5053, 0.6882, 0.0021], ["Se", 0.5043, 0.6872, 0.128], ["Mo", 0.6727, 0.1899, 0.0657], ["Se", 0.3398, 0.8547, 0.0014], ["Se", 0.3382, 0.8573, 0.1264], ["Mo", 0.8389, 0.5212, 0.0646], ["Se", 0.5074, 0.1894, 0.0018], ["Se", 0.5042, 0.188, 0.1277], ["Mo", 0.0053, 0.8546, 0.0644], ["Se", 0.6718, 0.5215, 0.0019], ["Se", 0.6717, 0.5206, 0.1274], ["Mo", 0.0043, 0.3543, 0.0647], ["Se", 0.6715, 0.0217, 0.0042], ["Se", 0.6716, 0.0217, 0.1286], ["O", 0.4349, 0.6176, 0.8097], ["O", 0.2411, 0.1625, 0.4412], ["O", 0.4814, 0.7098, 0.3609], ["O", 0.2414, 0.1502, 0.2952], ["Mg", 0.592, 0.0687, 0.8539], ["O", 0.7816, 0.2507, 0.2467], ["Al", 0.3979, 0.7967, 0.3793], ["O", 0.0738, 0.491, 0.6079], ["O", 0.016, 0.0598, 0.3625], ["O", 0.5321, 0.4119, 0.6393], ["Al", 0.8705, 0.5947, 0.5506], ["Al", 0.739, 0.3341, 0.2906], ["O", 0.1316, 0.626, 0.8112], ["O", 0.6189, 0.9632, 0.7998], ["O", 0.0848, 0.4598, 0.4792], ["Al", 0.8611, 0.0914, 0.6298], ["O", 0.779, 0.9345, 0.5162], ["O", 0.5265, 0.3632, 0.8207], ["Al", 0.5061, 0.5562, 0.4421], ["O", 0.8006, 0.2091, 0.4267], ["O", 0.2255, 0.5453, 0.7195], ["Mg", 0.1922, 0.0623, 0.5795], ["O", 0.4487, 0.4714, 0.7315], ["O", 0.8283, 0.6707, 0.3455], ["O", 0.6971, 0.5456, 0.566], ["O", 0.2475, 0.2609, 0.8353], ["O", 0.2968, 0.4486, 0.5687], ["Al", 0.4067, 0.1397, 0.5264], ["O", 0.4568, 0.1249, 0.4649], ["O", 0.7111, 0.5872, 0.7018], ["Mg", 0.0993, 0.5653, 0.5387], ["Al", 0.8233, 0.6689, 0.757], ["Al", 0.5689, 0.9268, 0.7369], ["Mg", 0.0867, 0.1748, 0.3004], ["O", 0.7126, 0.2486, 0.8177], ["O", 0.4354, 0.0824, 0.8761], ["Mg", 0.7128, 0.7252, 0.5344], ["Al", 0.5123, 0.1446, 0.7248], ["Mg", 0.6047, 0.093, 0.449], ["O", 0.6597, 0.4274, 0.2917], ["Mg", 0.955, 0.8563, 0.6543], ["Al", 0.2577, 0.0082, 0.3052], ["Al", 0.1368, 0.8359, 0.4104], ["Al", 0.6327, 0.8426, 0.3344], ["O", 0.1744, 0.7317, 0.6573], ["Al", 0.0154, 0.5719, 0.65], ["O", 0.6643, 0.2061, 0.34], ["O", 0.867, 0.6887, 0.4945], ["Mg", 0.1083, 0.3406, 0.5984], ["O", 0.0555, 0.7148, 0.549], ["Al", 0.2944, 0.6996, 0.6861], ["O", 0.1417, 0.0192, 0.649], ["Mg", 0.8073, 0.1544, 0.7913], ["Al", 0.6812, 0.002, 0.5426], ["Mg", 0.8896, 0.1199, 0.3909], ["Mg", 0.7309, 0.8961, 0.8336], ["O", 0.923, 0.0188, 0.6742], ["Al", 0.6748, 0.3729, 0.8], ["Mg", 0.2271, 0.8125, 0.5891], ["O", 0.6109, 0.5388, 0.3954], ["O", 0.4331, 0.0909, 0.2933], ["O", 0.3663, 0.8405, 0.3199], ["O", 0.7516, 0.9131, 0.3847], ["O", 0.5438, 0.6674, 0.5726], ["O", 0.3166, 0.9912, 0.5616], ["O", 0.9346, 0.2325, 0.3277], ["O", 0.3211, 0.2269, 0.5448], ["O", 0.904, 0.2406, 0.6585], ["O", 0.3176, 0.734, 0.2242], ["Mg", 0.072, 0.1881, 0.7921], ["O", 0.7065, 0.3099, 0.6297], ["Al", 0.2089, 0.5321, 0.4324], ["Mg", 0.0525, 0.3711, 0.7039], ["Mg", 0.8996, 0.3202, 0.4859], ["O", 0.523, 0.9676, 0.3912], ["O", 0.9924, 0.1254, 0.4612], ["O", 0.6348, 0.0977, 0.7157], ["O", 0.2553, 0.9787, 0.3755], ["Al", 0.9526, 0.0466, 0.5216], ["O", 0.4702, 0.4743, 0.3094], ["Al", 0.5625, 0.4311, 0.7062], ["Mg", 0.2935, 0.3203, 0.4853], ["O", 0.8958, 0.6113, 0.624], ["O", 0.2985, 0.7103, 0.5499], ["Mg", 0.5672, 0.6728, 0.7557], ["O", 0.3308, 0.4825, 0.4435], ["Mg", 0.7833, 0.289, 0.6896], ["Mg", 0.66, 0.8709, 0.4514], ["O", 0.3012, 0.7141, 0.4319], ["O", 0.5006, 0.4145, 0.4781], ["Mg", 0.4429, 0.2868, 0.3054], ["O", 0.6197, 0.3243, 0.7316], ["Mg", 0.8471, 0.9125, 0.7397], ["Mg", 0.4094, 0.439, 0.808], ["O", 0.1664, 0.3037, 0.6645], ["Al", 0.3759, 0.6247, 0.5776], ["Mg", 0.3286, 0.4757, 0.6795], ["O", 0.1988, 0.8667, 0.4722], ["Al", 0.2327, 0.7493, 0.2761], ["Mg", 0.4889, 0.4513, 0.5607], ["O", 0.6535, 0.9866, 0.2994], ["O", 0.7423, 0.7471, 0.7897], ["O", 0.6849, 0.7452, 0.2971], ["Al", 0.732, 0.2995, 0.565], ["Al", 0.0767, 0.0622, 0.4233], ["O", 0.8859, 0.4295, 0.3349], ["O", 0.9812, 0.1481, 0.576], ["O", 0.166, 0.4739, 0.3703], ["Al", 0.5344, 0.2591, 0.625], ["Al", 0.8106, 0.1363, 0.2791], ["Mg", 0.3792, 0.1737, 0.8268], ["O", 0.0331, 0.6715, 0.3955], ["Mg", 0.3017, 0.6546, 0.7855], ["Mg", 0.8876, 0.8601, 0.3622], ["O", 0.7116, 0.0086, 0.8869], ["Al", 0.1003, 0.1337, 0.6811], ["O", 0.8639, 0.4404, 0.5348], ["O", 0.102, 0.5859, 0.2903], ["Al", 0.7333, 0.5961, 0.6319], ["O", 0.3801, 0.0748, 0.7669], ["O", 0.0098, 0.8842, 0.4281], ["O", 0.7406, 0.4083, 0.4265], ["Mg", 0.3506, 0.837, 0.4918], ["Al", 0.5282, 0.0316, 0.325], ["O", 0.7535, 0.178, 0.5319], ["Mg", 0.9699, 0.4807, 0.7801], ["O", 0.4706, 0.262, 0.3807], ["O", 0.3932, 0.815, 0.7329], ["O", 0.5564, 0.2461, 0.5585], ["O", 0.8886, 0.0369, 0.7967], ["O", 0.6943, 0.9809, 0.6078], ["O", 0.947, 0.4725, 0.7048], ["Al", 0.0403, 0.8249, 0.5009], ["Al", 0.5765, 0.3832, 0.424], ["O", 0.9498, 0.8099, 0.7256], ["O", 0.3972, 0.6673, 0.6447], ["O", 0.144, 0.8394, 0.2865], ["Mg", 0.6208, 0.7919, 0.6352], ["O", 0.6078, 0.6995, 0.4725], ["Al", 0.0479, 0.4247, 0.3198], ["Al", 0.7837, 0.317, 0.3838], ["O", 0.7794, 0.7666, 0.6208], ["O", 0.0398, 0.9598, 0.5337], ["Al", 0.3543, 0.1222, 0.4136], ["O", 0.4265, 0.1389, 0.6681], ["O", 0.8221, 0.5324, 0.7902], ["O", 0.9894, 0.3091, 0.7743], ["O", 0.1688, 0.3829, 0.2832], ["O", 0.5549, 0.9385, 0.4952], ["O", 0.9186, 0.0787, 0.2541], ["Mg", 0.3373, 0.515, 0.3306], ["O", 0.6428, 0.836, 0.7106], ["Mg", 0.9812, 0.6421, 0.324], ["Mg", 0.2425, 0.0304, 0.7145], ["O", 0.1573, 0.1311, 0.7414], ["Mg", 0.8455, 0.6167, 0.42], ["Al", 0.6467, 0.5609, 0.3251], ["H", 0.1832, 0.4034, 0.2475], ["H", 0.2613, 0.662, 0.2016], ["H", 0.6659, 0.7418, 0.2613], ["H", 0.9057, 0.0331, 0.2222], ["H", 0.123, 0.6915, 0.8309], ["H", 0.2367, 0.2753, 0.8707], ["H", 0.7481, 0.0301, 0.9206], ["H", 0.4323, 0.0982, 0.9119]]}, "structure_after_r2scan": {"lattice_angstrom": [[11.46, 0.0, 0.0], [-5.73, 9.924, 0.0], [0.0, 0.0, 26.328]], "sites_fractional": [["Mo", 0.1545, 0.7378, 0.0701], ["Se", 0.8192, 0.4028, 0.0069], ["Se", 0.8208, 0.4043, 0.1336], ["Mo", 0.3208, 0.0706, 0.0702], ["Se", 0.9875, 0.737, 0.0071], ["Se", 0.9877, 0.7367, 0.1335], ["Mo", 0.1531, 0.2366, 0.0702], ["Se", 0.8208, 0.9036, 0.0072], ["Se", 0.8203, 0.9025, 0.1331], ["Mo", 0.3209, 0.5701, 0.07], ["Se", 0.9863, 0.2358, 0.0069], ["Se", 0.987, 0.2377, 0.1334], ["Mo", 0.4868, 0.9031, 0.0705], ["Se", 0.1537, 0.5702, 0.007], ["Se", 0.1518, 0.5684, 0.1322], ["Mo", 0.4872, 0.4032, 0.0704], ["Se", 0.1539, 0.0703, 0.0071], ["Se", 0.1539, 0.0702, 0.1336], ["Mo", 0.6536, 0.736, 0.0699], ["Se", 0.3205, 0.4029, 0.0072], ["Se", 0.32, 0.4033, 0.1334], ["Mo", 0.8205, 0.0703, 0.0706], ["Se", 0.4872, 0.7369, 0.0069], ["Se", 0.4883, 0.7366, 0.1331], ["Mo", 0.654, 0.2373, 0.0709], ["Se", 0.3213, 0.9042, 0.007], ["Se", 0.3207, 0.9045, 0.1335], ["Mo", 0.8207, 0.5701, 0.07], ["Se", 0.4878, 0.2371, 0.0074], ["Se", 0.487, 0.2367, 0.134], ["Mo", 0.9877, 0.9034, 0.0702], ["Se", 0.6535, 0.5693, 0.007], ["Se", 0.6541, 0.57, 0.1335], ["Mo", 0.9857, 0.4024, 0.0697], ["Se", 0.6536, 0.0708, 0.0079], ["Se", 0.6533, 0.0696, 0.134], ["O", 0.4578, 0.6141, 0.8061], ["O", 0.2475, 0.1692, 0.4419], ["O", 0.4829, 0.7087, 0.3592], ["O", 0.2429, 0.1512, 0.2949], ["Mg", 0.595, 0.05, 0.8441], ["O", 0.7734, 0.2496, 0.2425], ["Al", 0.4031, 0.7981, 0.3794], ["O", 0.0621, 0.4522, 0.6078], ["O", 0.0172, 0.0836, 0.3674], ["O", 0.5638, 0.4165, 0.6336], ["Al", 0.8817, 0.5885, 0.5469], ["Al", 0.742, 0.3344, 0.2902], ["O", 0.139, 0.6062, 0.8147], ["O", 0.6306, 0.955, 0.7884], ["O", 0.1012, 0.4458, 0.4782], ["Al", 0.8511, 0.0616, 0.6403], ["O", 0.7978, 0.9273, 0.517], ["O", 0.535, 0.3445, 0.8177], ["Al", 0.5138, 0.5565, 0.4389], ["O", 0.814, 0.2046, 0.4222], ["O", 0.2202, 0.5188, 0.7236], ["Mg", 0.2404, 0.0606, 0.5921], ["O", 0.4583, 0.4535, 0.7296], ["O", 0.833, 0.684, 0.3414], ["O", 0.7082, 0.5368, 0.5588], ["O", 0.2618, 0.2546, 0.8339], ["O", 0.2919, 0.4235, 0.5557], ["Al", 0.4238, 0.1268, 0.5241], ["O", 0.4603, 0.1169, 0.4605], ["O", 0.723, 0.5802, 0.6999], ["Mg", 0.0944, 0.5408, 0.5378], ["Al", 0.8347, 0.6532, 0.7545], ["Al", 0.5539, 0.9058, 0.7288], ["Mg", 0.0921, 0.1824, 0.2997], ["O", 0.72, 0.2285, 0.8084], ["O", 0.434, 0.0579, 0.865], ["Mg", 0.7212, 0.717, 0.5327], ["Al", 0.4794, 0.1225, 0.71], ["Mg", 0.6136, 0.0911, 0.4469], ["O", 0.6642, 0.4293, 0.2908], ["Mg", 0.9544, 0.8313, 0.6522], ["Al", 0.2639, 0.0121, 0.3046], ["Al", 0.1357, 0.8473, 0.4112], ["Al", 0.6324, 0.8341, 0.3297], ["O", 0.1685, 0.6993, 0.6556], ["Al", 0.008, 0.5419, 0.648], ["O", 0.6727, 0.2085, 0.3406], ["O", 0.8869, 0.6973, 0.4943], ["Mg", 0.1223, 0.3212, 0.5972], ["O", 0.0681, 0.7056, 0.5501], ["Al", 0.2853, 0.6666, 0.686], ["O", 0.1463, 0.9926, 0.6556], ["Mg", 0.8184, 0.1374, 0.7802], ["Al", 0.6997, 0.9973, 0.5422], ["Mg", 0.859, 0.1059, 0.3715], ["Mg", 0.7194, 0.8758, 0.8297], ["O", 0.9212, 0.9823, 0.6774], ["Al", 0.6784, 0.3507, 0.7935], ["Mg", 0.2374, 0.7924, 0.59], ["O", 0.6232, 0.5414, 0.3939], ["O", 0.44, 0.0942, 0.2929], ["O", 0.3708, 0.8445, 0.3202], ["O", 0.7523, 0.9036, 0.38], ["O", 0.5411, 0.6426, 0.5709], ["O", 0.339, 0.9718, 0.5582], ["O", 0.9391, 0.2396, 0.3166], ["O", 0.3525, 0.2214, 0.5489], ["O", 0.8732, 0.1813, 0.6854], ["O", 0.3299, 0.7483, 0.2232], ["Mg", 0.0755, 0.1818, 0.8003], ["O", 0.7291, 0.3011, 0.6233], ["Al", 0.2167, 0.533, 0.4306], ["Mg", 0.0445, 0.3432, 0.7069], ["Mg", 0.942, 0.2706, 0.4799], ["O", 0.534, 0.9677, 0.3896], ["O", 0.0233, 0.1462, 0.4792], ["O", 0.5899, 0.0625, 0.7028], ["O", 0.257, 0.9833, 0.3743], ["Al", 0.9694, 0.0372, 0.5336], ["O", 0.4717, 0.4729, 0.3098], ["Al", 0.5746, 0.4216, 0.7013], ["Mg", 0.292, 0.3205, 0.4887], ["O", 0.8993, 0.5968, 0.6223], ["O", 0.3007, 0.6895, 0.5483], ["Mg", 0.5851, 0.6661, 0.7491], ["O", 0.3402, 0.481, 0.4311], ["Mg", 0.7632, 0.2631, 0.69], ["Mg", 0.6737, 0.8693, 0.4504], ["O", 0.309, 0.7142, 0.4325], ["O", 0.5027, 0.4141, 0.4756], ["Mg", 0.4475, 0.2885, 0.3046], ["O", 0.6131, 0.3009, 0.7255], ["Mg", 0.9117, 0.9227, 0.7524], ["Mg", 0.4308, 0.434, 0.8071], ["O", 0.1651, 0.2777, 0.6671], ["Al", 0.3715, 0.5966, 0.5742], ["Mg", 0.323, 0.4515, 0.6857], ["O", 0.2037, 0.8676, 0.4715], ["Al", 0.2395, 0.7559, 0.2754], ["Mg", 0.5034, 0.4432, 0.5538], ["O", 0.6645, 0.9909, 0.2988], ["O", 0.7621, 0.7439, 0.7841], ["O", 0.6645, 0.7271, 0.2886], ["Al", 0.7626, 0.2945, 0.5582], ["Al", 0.0785, 0.0808, 0.4281], ["O", 0.8912, 0.4331, 0.3334], ["O", 0.9778, 0.1294, 0.589], ["O", 0.1601, 0.4773, 0.3693], ["Al", 0.5606, 0.2624, 0.6136], ["Al", 0.8135, 0.1376, 0.2698], ["Mg", 0.3816, 0.1592, 0.8195], ["O", 0.035, 0.6854, 0.3924], ["Mg", 0.3097, 0.6384, 0.7862], ["Mg", 0.9034, 0.8713, 0.3647], ["O", 0.6623, 0.9514, 0.8858], ["Al", 0.0985, 0.106, 0.6832], ["O", 0.8851, 0.4418, 0.5305], ["O", 0.1051, 0.5915, 0.2859], ["Al", 0.7352, 0.579, 0.6264], ["O", 0.3556, 0.0607, 0.7558], ["O", 0.0159, 0.9031, 0.4279], ["O", 0.7457, 0.4089, 0.4253], ["Mg", 0.3565, 0.8342, 0.4942], ["Al", 0.5347, 0.0341, 0.3249], ["O", 0.7905, 0.1726, 0.5301], ["Mg", 0.9782, 0.4645, 0.7804], ["O", 0.4732, 0.2642, 0.3795], ["O", 0.3776, 0.7888, 0.732], ["O", 0.5858, 0.2343, 0.5488], ["O", 0.8943, 0.0266, 0.8075], ["O", 0.6964, 0.9641, 0.6071], ["O", 0.9425, 0.446, 0.704], ["Al", 0.0593, 0.8261, 0.508], ["Al", 0.5821, 0.3829, 0.4223], ["O", 0.9815, 0.7925, 0.7286], ["O", 0.3718, 0.6168, 0.6422], ["O", 0.1512, 0.8461, 0.2837], ["Mg", 0.6218, 0.7715, 0.6302], ["O", 0.6147, 0.6967, 0.4715], ["Al", 0.0539, 0.4323, 0.3158], ["Al", 0.7951, 0.3225, 0.3841], ["O", 0.7818, 0.7498, 0.6161], ["O", 0.0656, 0.9592, 0.5447], ["Al", 0.356, 0.126, 0.4126], ["O", 0.4285, 0.1481, 0.6503], ["O", 0.8249, 0.5127, 0.7871], ["O", 0.0041, 0.3003, 0.7796], ["O", 0.1817, 0.3902, 0.284], ["O", 0.5726, 0.9403, 0.4946], ["O", 0.9216, 0.0742, 0.2508], ["Mg", 0.3392, 0.5034, 0.3403], ["O", 0.6143, 0.806, 0.7015], ["Mg", 0.9858, 0.6515, 0.3208], ["Mg", 0.176, 0.9473, 0.7283], ["O", 0.1143, 0.0809, 0.7478], ["Mg", 0.8487, 0.6186, 0.4189], ["Al", 0.6513, 0.5639, 0.3228], ["H", 0.2158, 0.4164, 0.25], ["H", 0.2807, 0.6604, 0.2079], ["H", 0.5896, 0.6833, 0.2651], ["H", 0.9002, 0.0027, 0.2268], ["H", 0.1302, 0.6533, 0.8431], ["H", 0.2584, 0.269, 0.8699], ["H", 0.6893, 0.9649, 0.9207], ["H", 0.4102, 0.0401, 0.9002]]}, "definitions": "The barrier for holes is the channel's valence edge less the insulator's, and that for electrons is the insulator's conduction edge less the channel's. By our own rule, the glass's valence edge passes over one filled level for every 20 anions, which in oxides usually puts it 0.2 to 0.7 eV under the highest, and with nitrogen can put it further. Its conduction edge passes over up to as many empty levels that are spread over fewer than ten atoms.", "run_times": ["r²SCAN and HSE06 on the channel in our DFT code, 2 runs (3 to 12 atoms): 10 to 58 s each on 16 vCPUs (AMD EPYC).", "melt, quench and vibrations of the glass with PET-MAD, 6 runs (126 atoms): 1,269 to 2,663 s each on 4 vCPUs (AMD EPYC, Intel Xeon).", "r²SCAN relaxation of the glass in our DFT code, 6 runs (126 atoms): 90 to 244 s each on 16 vCPUs (AMD EPYC, Intel Xeon).", "levels of the glass in our DFT code, once with HSE06 and twice with dielectric-dependent PBE0, 6 runs (126 atoms): 185 to 324 s each on 16 vCPUs (AMD EPYC).", "melt and quench of the film with PET-MAD, 16 runs (165 atoms): 1,434 to 2,857 s each on 4 vCPUs (AMD EPYC, Intel Xeon).", "relaxation of the sheet on the film with PET-MAD and D3, 16 runs (201 atoms): 438 to 733 s each on 4 vCPUs (AMD EPYC, Intel Xeon).", "r²SCAN+rVV10 relaxation of the stack in our DFT code, 16 runs (201 atoms): 74 to 218 s each on 16 vCPUs (AMD EPYC, Intel Xeon)."]}